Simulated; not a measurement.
{"formula": "AuGaO2", "space_group": "R-3m", "property": "surface energy and band edges", "of": {"face": "(0 1 -1 2)", "termination": "O, with AuGa at 0.57 Å beneath it as cut"}, "method": {"name": "r²SCAN on a slab, with HSE06 for the band edges that are marked so", "program": "dft", "known_error": "In our tests on ten faces, ionisation energies were on average 0.4 eV off in HSE06 and 0.8 in r²SCAN, and up to 1.1 and 1.7 too low (MgO), and seven faces' affinities 0.3 and 0.4 eV off on average, and up to 0.9 and 1.2; the surface energy is untested."}, "notes": ["The band edges are the crystal's own, and leave out the face's states in the gap.", "The cut breaks 10.4 Ga–O (2.00 Å) bonds per nm², besides 10.4 Au–Au (3.00 Å) contacts, for the two new faces together.", "The slab is bare and stoichiometric. A learned potential (PET-OMat) chose its cut and starting positions, from which r²SCAN relaxed it, with its middle held. A reconstruction may have been missed.", "The values leave out spin–orbit coupling."], "caution": "The crystal's structure or ground state is in some doubt; see the notes after the results.", "values": {"surface_energy_J_per_m2": 0.84, "ionisation_energy_eV": 5.05, "electron_affinity_eV": 4.81, "ionisation_energy_hse06_eV": 5.4, "electron_affinity_hse06_eV": 4.39, "gap_at_face_eV": 0.12, "filled_surface_states_above_valence_top_eV": 0.11, "tensile_surface_stress_averaged_over_directions_N_per_m": 1.9, "outer_atoms_move_out_from_slab_middle_A": {"O": -0.05}}, "structure": {"cell": {"a": 3.003, "c": 18.48}, "sites": [["Au", "3a", 0, 0, 0], ["Ga", "3b", 0, 0, 0.5], ["O", "6c", 0, 0, 0.1132]], "relaxed_in": "r²SCAN", "starting_structure": "a calculated one from the Open Quantum Materials Database", "slab": {"atoms": 32, "thickness_A": 20.0, "surface_cell": {"a": 3.0, "b": 6.4, "gamma": 90.0}}}, "ground_state": {"method": "r²SCAN", "program": "dft", "energy_above_hull_meV_per_atom": 3, "magnetic_order": "none"}, "notes_on_the_results": {"notes": ["The remaining notes are on the crystal's structure and ground state.", "In r²SCAN, a gap as narrow as this crystal's is often half the real one, or less."]}, "run_times": {"this_property": ["The learned potential PET-OMat, first guess at the structure, which DFT may not use (4 atoms): 10 s on 4 vCPUs (Intel Xeon).", "The learned potential PET-OMat, screening and relaxations of candidate slabs, 3 runs (at most 128 atoms): from 19 s (1 face) to 2.0 min (12 faces) on 16 vCPUs (AMD EPYC), summing to 3.6 min.", "r²SCAN relaxation in a fixed cell, 7 runs (cell with vacuum): from 19 s (28 atoms, 20 k-points, 4 steps) to 3.1 min (80 atoms, 36 k-points, 4 steps) on 16 vCPUs (Intel Xeon), summing to 7.6 min.", "r²SCAN single point, 10 runs: from 11 s (28 atoms, 30 k-points, cell with vacuum) to 5.2 min (80 atoms, 72 k-points, cell with vacuum) on 16 vCPUs, summing to 16 min.", "r²SCAN single point, 6 runs: from 13 s (4 atoms, 640 k-points) to 83 s (4 atoms, 4,464 k-points) on 4 vCPUs (Intel Xeon), summing to 3.2 min.", "r²SCAN single point with band energies, 2 runs (cell with vacuum): 42 s (32 atoms, 50 k-points, bands at 28 k-points) and 87 s (44 atoms, 30 k-points, bands at 29 k-points) on 16 vCPUs (Intel Xeon).", "r²SCAN single point with band energies, 2 runs (4 atoms, bands at 1 k-point): 5 s (432 k-points) and 5 s (400 k-points) on 4 vCPUs (Intel Xeon).", "HSE06 single point with band energies (4 atoms, 432 k-points, bands at 1 k-point): 16 s on 16 vCPUs (Intel Xeon).", "HSE06 single point, 3 runs (cell with vacuum): from 76 s (28 atoms, 12 k-points) to 8.4 min (56 atoms, 14 k-points) on 16 vCPUs (Intel Xeon), summing to 11 min.", "Together these used 11 vCPU-hours.", "These runs were for 4 cuts of its faces together."]}}